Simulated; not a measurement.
{"formula": "BiFeO3", "space_group": "Pm", "property": "relaxed structure and formation energy", "method": {"name": "r²SCAN+U (U = 2.5 eV on Fe)", "program": "dft", "known_error": "On oxides and halides with a U in our tests, it missed measured formation enthalpies by 0.03 eV per atom and volumes by 1% on average. Its competing phases and elements may have used any of our builds. Put on one zero, their energies agreed within 0.13 meV per atom in nine of ten, but about one magnetic run in fifty ended in another state."}, "notes": ["A learned potential took the relaxation's first steps, and DFT finished it. No distortion of lower symmetry was looked for, except any that an order of spins or orbitals brings, so the crystal may be unstable against one.", "The values with spin–orbit coupling rest on a further run, with no atom moved and the spins started along c. All the others leave it out. In our tests on four compounds of Pb, formation energies lay 0.12 eV per atom below measured enthalpies on average without the coupling, and 0.03 below with it.", "The hull is built from a list of measured and predicted phases of these elements, in the same method. Most of those were relaxed by a learned potential and then loosely by DFT, which in a few left the potential's cell as it was.", "The energies of the metals with a U, and of O₂, F₂ and Cl₂, each have a shift that is fitted to measured formation enthalpies.", "A label such as O1 counts that element's sites, in the structure's order.", "The formation energy is relative to rhombohedral Bi, Fe's fitted energy and O₂'s fitted energy.", "Its gap is called direct or indirect in the zone of the magnetic cell, which is twice as large as the crystal's primitive cell and folds its bands.", "In our tests on oxides, the gap in r²SCAN with a U missed measured ones by 0.5 eV on average, and was about as often too wide as too narrow.", "With spin–orbit coupling a gap in r²SCAN+U is usually too narrow, so it needn't be nearer the real one than the gap without.", "r²SCAN+U can choose the wrong magnetic order, or give one to a crystal that really has none."], "caution": "Some of these results are doubtful; see the notes after them.", "structure": {"cell": {"a": 3.835, "b": 3.688, "c": 4.805, "beta": 93.86}, "sites": [["Bi", "1a", 0, 0, 0], ["Fe", "1b", 0.4257, 0.5, 0.5738], ["O", "1a", 0.4217, 0, 0.7187], ["O", "1b", 0.3695, 0.5, 0.1885], ["O", "1b", 0.9283, 0.5, 0.7025]], "relaxed_in": "r²SCAN+U (U = 2.5 eV on Fe)", "before_relaxation": {"source": "a calculated one from the Alexandria database", "space_group": "Pm", "cell": {"a": 3.904, "b": 3.719, "c": 4.961, "beta": 95.15}, "sites": [["Bi", "1a", 0, 0, 0], ["Fe", "1b", 0.4182, 0.5, 0.58], ["O", "1a", 0.4216, 0, 0.7322], ["O", "1b", 0.3531, 0.5, 0.2036], ["O", "1b", 0.9245, 0.5, 0.708]]}}, "values": {"formation_energy_eV_per_atom": -1.529, "energy_above_hull_meV_per_atom": 9, "band_gap_eV": 2.44, "gap_is_direct": false, "least_direct_gap_eV": 2.66, "density_g_per_cm3": 7.66, "volume_Å3_per_atom": 13.56, "magnetic_order": "antiferromagnetic", "kind_of_order_is_decided_in_this_method": true, "net_moment_μB_per_formula_unit": 0.0, "formation_energy_with_spin_orbit_eV_per_atom": -1.435, "band_gap_with_spin_orbit_eV": 2.16, "dimensions_of_bonding": 3, "is_polar": true, "nearest_neighbours_Å": {"Fe–O": 1.85, "Bi–O": 2.18}, "neighbours": {"Bi": "6 O at 2.18 to 2.52 Å", "Fe": "5 O at 1.85 to 2.04 Å [FeO₅ square pyramid]", "O1": "2 Fe at 1.97 Å (139° apart) and 2 Bi at 2.18 and 2.52 Å", "O2": "1 Fe at 1.85 Å and 2 Bi at 2.46 Å", "O3": "2 Fe at 1.98 and 2.04 Å (144° apart) and 2 Bi at 2.34 Å"}, "shortest_distances_of_other_pairs_Å": {"Bi–Fe": 3.27, "Bi–Bi": 3.69, "Fe–Fe": 3.69}, "lowest_mixture_of_other_formulas": [{"formula": "Bi2O3", "space_group": "P2_1/c", "share_of_atoms": 0.5, "formation_energy_eV_per_atom": -1.373, "structure_is_from": "the Materials Project"}, {"formula": "Fe2O3", "space_group": "R-3c", "share_of_atoms": 0.5, "formation_energy_eV_per_atom": -1.703, "structure_is_from": "the Materials Project"}], "energy_above_that_mixture_meV_per_atom": 9}, "measured": ["Measured on FeBiO3 (perovskite, R3c): density 8.331 g/cm³ (from unit-cell volume).", "Measured on BiFeO3 (R3c): density 8.4 g/cm³.", "Measured on BiFeO3 (R3c): density 8.31 g/cm³ (polycrystal, pycnometer).", "Measured on BiFeO3 (perovskite): saturation moment per atom 0.01 μB (in a saturating field, 5 K, weak ferromagnetism of canted antiferromagnet, epitaxial film, SQUID magnetometry).", "Measured on FeBiO3 (R3c): volume 12.46 Å³/atom (298 K, diffraction).", "Measured on FeBiO3 (R3c): volume 12.36 Å³/atom (296 K, diffraction)."], "notes_on_the_results": {"notes": ["In a separate calculation of its elastic constants at 0 K, a strain lowered the structure's energy, so it came out mechanically unstable. These values are for it undistorted.", "Through its 6 O, Bi shares edges with 2 Bi and 4 Fe, and corners with 2 Bi (Bi–O–Bi 109°) and 2 Fe. Through its 5 O, Fe shares edges with 4 Bi, and corners with 2 Bi and 4 Fe (Fe–O–Fe 139 to 144°).", "Another structure of this formula, a measured one (COD 2102909) in space group R3c, lies 5 meV per atom below the crystal. That structure has a formation energy of −1.534 eV per atom and 12.5 Å³ per atom, and is listed with 10 atoms in its primitive cell. On its own mesh of k-points, that structure's gap is 2.6 eV in r²SCAN+U (a full calculation may find another magnetic order, and a gap that differs by about 1 eV).", "Occupations of the d shells' natural orbitals, out of 1 for each spin, with U = 2.5 eV on Fe: Fe, majority 1.00, 0.99 × 4 and minority 0.25, 0.23, 0.16 × 2, 0.07."]}, "run_times": {"relaxation_and_ground_state": ["The learned potential PET-OMat, first guess at the structure, which DFT may not use (5 atoms): 12 s on 4 vCPUs (AMD EPYC).", "r²SCAN+U single point, 18 runs (spin-polarised): from 7 s (5 atoms, 126 k-points, light settings) to 22 s (5 atoms, 560 k-points) on 4 vCPUs (AMD EPYC), summing to 3.3 min.", "r²SCAN+U single point (10 atoms, 288 k-points, spin-polarised): 10 s on 16 vCPUs (AMD EPYC).", "r²SCAN+U relaxation (5 atoms, 120 k-points, spin-polarised, 7 steps): 16 s on 4 vCPUs (AMD EPYC).", "r²SCAN+U relaxation, 3 runs (spin-polarised, 8 steps): from 10 s (10 atoms, 75 k-points) to 21 s (20 atoms, 30 k-points) on 16 vCPUs (AMD EPYC), summing to 44 s.", "r²SCAN+U single point (5 atoms, 120 k-points, light settings): 6 s on 4 vCPUs (AMD EPYC).", "r²SCAN+U single point with band energies, 2 runs (10 atoms, 288 k-points, spin-polarised): 11 s (bands at 10 k-points) and 19 s (bands at 114 k-points) on 16 vCPUs (AMD EPYC).", "r²SCAN+U single point with band energies (10 atoms, 48 k-points, bands at 10 k-points, spin-polarised): 14 s on 4 vCPUs (AMD EPYC).", "r²SCAN+U+SOC single point with band energies, 2 runs (10 atoms, 48 k-points): 25 s (bands at 10 k-points) and 93 s (with a search for the band edges over many further k-points) on 16 vCPUs (AMD EPYC).", "Together these used 70 vCPU-minutes."]}}